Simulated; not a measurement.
{"fragment": "SiH2F", "formula": "SiH2F", "face": "Ru(0001)", "about": "Part of a network of reactions for the thermal atomic layer deposition of Ru on itself. The slab was cut from the crystal at rev-vdW-DF2's lattice (a = 2.711, c = 4.276 Å), and is 6.4 Å thick, with its lowest 50% of atoms held. In rev-vdW-DF2's tests of this slab with Cl, CO and an adatom, a finer k-mesh than the energies' moved an energy of adsorption by up to 0.01 eV (0.5%), a wider cell (where the site was the same) by 0.01 eV (0.6%), and more held layers by 0.07 eV (3.3%), where the percentages are of those energies' mean size.", "method": "Plane-wave PAW DFT. rev-vdW-DF2 made the structures and vibrations, from starts that learned potentials proposed, and r²SCAN+rVV10, optB88-vdW and RPBE are single points on those structures. optB88-vdW is close kin to rev-vdW-DF2, so their agreement shows little, and RPBE has no dispersion, so it binds large fragments too weakly. A star marks what is adsorbed. Each fragment is alone in its cell on a clean face, where a film that grows is crowded and rough. Energies are electronic, with no zero-point energy unless they say so. The slab is Ru64, with its lowest 32 atoms held, in a cell of 1.02 nm² by 22.5 Å, with a dipole correction. Its k-mesh is 2×2 shifted for structures and 3×3 shifted for energies, which are extrapolated from a Gaussian smearing of 0.2 eV. Each energy had a search for lower electronic states. rev-vdW-DF2's also tested for a magnet, and the other methods have spin only where it found one. Free molecules and solids were relaxed in rev-vdW-DF2 too, in cells and meshes of their own, and each method has one cutoff for them and the slab. Atoms count as bonded within 1.22 times the sum of their covalent radii plus 0.1 Å, and hollows of different stacking aren't told apart. Wavenumbers are with the slab held still, so by the reduced mass the stretch of a bond to one of its atoms is too low, by up to about half where that atom is much the lighter.", "search": "The learned potential PET-MAD relaxed 40 starts, which were made by docking it at random sites. It then tried 16 changes to the lowest. Another learned potential relaxed 96 more starts. DFT relaxed 3 of the proposed structures.", "known_errors": ["Against 9 binding energies of H, O and small molecules on Ru, Rh and Ir, derived from measurements, the mean absolute error was 0.33 eV (29% of the mean size) in rev-vdW-DF2, 0.49 (43%) in r²SCAN+rVV10, 0.33 (29%) in optB88-vdW and 0.29 (25%) in RPBE. In rev-vdW-DF2, all of them were too strong. RPBE's error is mostly that of NH₃ and two alkanes, which it binds too weakly or not at all. In rev-vdW-DF2, 7 differences between them of over 0.2 eV (0.61 on average) were 25% off, and 100% had the right sign. So rev-vdW-DF2 missed our pass mark (0.2 eV and 25%, with differences under 50% off and 85% right in sign). Trends between faces are barely tested. No measured case had a halogen, a precursor or a large ligand, or was on Mo or a compound.", "A random 75 early fragments were searched again, about three times as hard and from another seed. In rev-vdW-DF2 that found a state over 0.1 eV lower (3% of a mean formation energy) in 6 of them, by at most 0.8 eV. The larger ones among them had had about 50 to 65 starts on PET-MAD, where later ones have 112."], "first_starts_that_became_something_else_on_PET-MAD": {"SiF* + 2 H*": 18, "SiHF* + H*": 5}, "formation_energy_eV": {"reaction": "HF(g) + SiH4(g) → SiH2F* + 1.5 H2(g)", "rev-vdW-DF2": -3.6, "r²SCAN+rVV10": -4.04, "optB88-vdW": -3.44, "RPBE": -2.84, "range": "1.20 eV, 34% of their mean size (0.60 eV without RPBE)", "signs": "agree"}, "in_rev-vdW-DF2": {"bonded": "Si to 3 Ru; H to 1 Ru (×2)", "bonds_to_the_slab_Å": {"Si2–Ru(s)": [2.32, 2.38, 2.38], "H3–Ru(s)": [1.69], "H4–Ru(s)": [1.69]}, "own_bonds_Å": {"F1–Si2": 1.6, "Si2–H3": 1.88, "Si2–H4": 1.88}, "bader_charge_e": 0.16, "bader_charges_e": {"F1": -0.85, "Si2": 1.58, "H3": -0.29, "H4": -0.29}, "work_function_eV": {"clean": 5.3, "with_it": 5.39}, "d_band_centre_of_the_bonded_atoms_when_clean_eV": -1.46, "largest_move_of_a_slab_atom_Å": 0.1, "wavenumbers_cm-1": "99 101 231 256 283 369 376 585 595 880 1732 1742", "structure_Å": "F1 0.00 0.00 3.38; Si2 0.00 0.02 1.78; H3 1.49 1.16 1.75; H4 -1.49 1.17 1.74; Ru(s) 0.00 -1.50 0.03; Ru(s) -1.40 0.93 0.08; Ru(s) 1.40 0.93 0.08"}, "doubts": ["Some of these results are doubtful; see the notes after them."], "notes_on_the_results": {"doubts": ["In DFT 2 of its 3 starts didn't stay whole, and the lowest of those became SiF* + 2 H*, so this minimum may be a high and short-lived one, whose energy is no guide to how strongly the face binds it."]}, "run_times": ["a search for a fragment's poses with the learned potential PET-MAD (68 atoms): 159 s on 16 vCPUs (AMD EPYC).", "relaxations with a learned potential, and not DFT (68 atoms): 14 s on one shared H100.", "rev-vdW-DF2 relaxation of a slab, 4 runs (64 to 68 atoms): 29 to 179 s each on 16 vCPUs (AMD EPYC, Intel Xeon).", "rev-vdW-DF2 single point on a slab, with a search for lower electronic states, 3 runs (64 to 68 atoms): 16 to 310 s each on 16 vCPUs (AMD EPYC).", "r²SCAN+rVV10 single point on a slab, with a search for lower electronic states, 2 runs (64 to 68 atoms): 130 to 150 s each on 16 vCPUs (AMD EPYC).", "optB88-vdW single point on a slab, with a search for lower electronic states, 2 runs (64 to 68 atoms): 32 to 54 s each on 16 vCPUs (AMD EPYC).", "RPBE single point on a slab, with a search for lower electronic states, 2 runs (64 to 68 atoms): 24 to 113 s each on 16 vCPUs (AMD EPYC, Intel Xeon).", "rev-vdW-DF2 force constants of an adsorbate by finite differences in the DFT code (68 atoms): 196 s on 16 vCPUs (AMD EPYC)."]}